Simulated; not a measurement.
{"formula": "C8H12ClNO6", "space_group": "P-1", "property": "refractive index and optical absorption", "method": {"name": "r²SCAN+rVV10 by independent particles, moved to HSE06's gap, without excitons, local fields, phonons or spin–orbit coupling", "program": "dft", "known_error": "In our tests on three crystals of molecules or rare-gas atoms the refractive index was 6 to 9% too high, partly because their relaxed cells are denser than the measured ones."}, "notes": ["Local fields, which are strong in a molecule or a molecular ion, would lower the index most along its bonds, and can halve the birefringence, though they hardly changed a carbonate's.", "The onsets rest on HSE06's gap, which is too narrow in such crystals, and leave out excitons, which lower a real edge and so take back much of that error, or reverse it. In our two tests, that gap lay 0.3 and 0.4 eV above the measured edge of absorption.", "Coordinates of k are in the reciprocal axes of the conventional cell.", "The remaining notes are on the crystal's structure and ground state.", "In a crystal of molecules, the gap in r²SCAN+rVV10 was typically 35 to 45% narrower than by G₀W₀ in our tests."], "structure": {"cell": {"a": 7.364, "b": 8.09, "c": 8.897, "alpha": 107.63, "beta": 94.64, "gamma": 103.4}, "sites": [["C", "2i", 0.0279, 0.199, 0.1879], ["C", "2i", 0.0544, 0.2311, 0.0461], ["C", "2i", 0.1697, 0.158, 0.2726], ["C", "2i", 0.2214, 0.2202, 0.9848], ["C", "2i", 0.2471, 0.2532, 0.8292], ["C", "2i", 0.2369, 0.4424, 0.8418], ["C", "2i", 0.3346, 0.143, 0.2111], ["C", "2i", 0.36, 0.1742, 0.0675], ["H", "2i", 0.0606, 0.7441, 0.0203], ["H", "2i", 0.1355, 0.1565, 0.7329], ["H", "2i", 0.0976, 0.459, 0.863], ["H", "2i", 0.1454, 0.8411, 0.6673], ["H", "2i", 0.1927, 0.3757, 0.5929], ["H", "2i", 0.2088, 0.0602, 0.4434], ["H", "2i", 0.2242, 0.594, 0.6926], ["H", "2i", 0.3426, 0.5444, 0.9382], ["H", "2i", 0.3825, 0.2336, 0.797], ["H", "2i", 0.4082, 0.5022, 0.6778], ["H", "2i", 0.4411, 0.1047, 0.2745], ["H", "2i", 0.4871, 0.1575, 0.0178], ["O", "2i", 0.1153, 0.5945, 0.4062], ["O", "2i", 0.1396, 0.7968, 0.7577], ["O", "2i", 0.1319, 0.1328, 0.4137], ["O", "2i", 0.2946, 0.8992, 0.5095], ["O", "2i", 0.2704, 0.7343, 0.2346], ["O", "2i", 0.4478, 0.6676, 0.4329], ["N", "2i", 0.2689, 0.4818, 0.691], ["Cl", "2i", 0.2814, 0.7218, 0.3929]], "relaxed_in": "r²SCAN+rVV10", "starting_structure": "a measured one from the Crystallography Open Database"}, "values": {"refractive_index_at_long_wavelengths": 1.71, "electronic_permittivity": 2.91, "refractive_index_at_589_nm": 1.74, "refractive_index_at_589_nm_by_polarisation": {"at 39° from b": 1.57, "at 24° from a": 1.79, "at 19° from c": 1.84}, "birefringence_at_long_wavelengths": 0.243, "birefringence_at_589_nm": 0.273, "abbe_number": 31, "onset_of_direct_absorption_at_1_per_μm_eV": 5.06, "onset_above_band_gap_eV": 0.03, "onset_of_direct_absorption_at_10_per_μm_eV": 5.06, "direct_absorption_at_589_nm_per_μm": 0, "efficiency_of_an_ideal_solar_cell_0.5_μm_thick_by_direct_absorption_percent": 0.0}, "ground_state": {"method": "r²SCAN+rVV10", "program": "dft", "energy_above_hull_meV_per_atom": 452, "magnetic_order": "none"}, "notes_on_the_results": {"notes": ["Every transition is moved up by 0.84 eV, which makes the least direct gap 5.06 eV, as in HSE06. The band gap in HSE06 is 5.03 eV, and without phonons nothing is absorbed between the two.", "The transition across r²SCAN+rVV10's least direct gap, at a point near k = (0.43, 0.23, −0.47), is allowed: its Kane energy 2|p|²/m is 1.02 eV, as a mean over polarisations.", "Some polarisation reaches 1 per μm at 5.06 eV, and at 6.92 eV all of them do, a spread of 1.86 eV. The first polarisation lies at 32° from a and the last at 43° from b, 43° apart. In between, the strongest absorption falls back to 0.83 per μm, at 5.35 eV.", "Up to 12 eV, the mean ε₂, smoothed by 0.1 eV, has peaks of 3.6 at 5.2 eV, 3.1 at 5.9 eV, 3.3 at 6.4 eV and 2.4 at 9.6 eV.", "The remaining notes are on the crystal's structure and ground state.", "Its volume ends 5% smaller than in the measured structure from which it began. The calculation leaves out thermal and zero-point expansion."]}, "run_times": {"this_property": ["HSE06 single point with band energies (56 atoms, 18 k-points, bands at 8 k-points): 20 s on 16 vCPUs (AMD EPYC).", "r²SCAN+rVV10 single point with independent-particle optics (56 atoms, 36 k-points, 18-point k-mesh for the optics, 217 bands, k·p interpolation between the k-points): 35 s on 16 vCPUs (Intel Xeon).", "r²SCAN+rVV10 single point with independent-particle optics (56 atoms, 36 k-points, 1 k-point for the optics, 81 empty bands): 15 s on 16 vCPUs (AMD EPYC).", "Together these used 19 vCPU-minutes."]}}